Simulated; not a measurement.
{"formula": "Na2CO3", "space_group": "C2/m", "property": "infrared spectrum", "method": {"name": "r²SCAN, from the harmonic vibrations at Γ and the Born charges", "program": "dft", "known_error": "In our tests of r²SCAN on 200 measured infrared and Raman lines of 41 crystals, half of the frequencies were within 1.6% and nine in ten within 7%, soft ones worst, but no intensity was compared with a measurement."}, "notes": ["By symmetry, the optical modes are 9Ag + 6Bg, seen in Raman spectra alone; and 7Au + 11Bu, seen in infrared spectra alone.", "Only a few kinds of bond are examined in naming a mode's motion, so it may also stretch others.", "The lines are at their harmonic, transverse frequencies, and a negative one is imaginary. Stability away from Γ wasn't calculated. Intensities are areas, averaged over directions and for a mole of the formula as it's written. A relative one has the largest as 100, and is null where symmetry forbids the line. Brackets give the direction of the field that is absorbed. Only the main shares of the kinetic energy are given.", "The remaining notes are on the crystal's structure and ground state.", "The gap in r²SCAN is typically 20 to 30% too narrow, by our tests."], "caution": "Some of these results are doubtful; see the notes after them.", "structure": {"cell": {"a": 8.813, "b": 5.276, "c": 5.949, "beta": 103.11}, "sites": [["Na", "2a", 0, 0, 0], ["Na", "2c", 0, 0, 0.5], ["Na", "4i", 0.3312, 0, 0.2603], ["C", "4i", 0.3361, 0, 0.7504], ["O", "4i", 0.2125, 0, 0.8312], ["O", "8j", 0.1017, 0.2892, 0.2914]], "relaxed_in": "r²SCAN", "starting_structure": "a calculated one from the Materials Project"}, "values": {"infrared_active_lines": 18, "strongest_line_cm-1": null, "as_calculated_for_the_unstable_structure": {"strongest_line_cm-1": 1446, "its_intensity_km_per_mol": 1172, "total_intensity_km_per_mol": 2934, "highest_polar_longitudinal_frequency_cm-1": 1569, "lines": [{"frequency_cm-1": -56, "symmetry": "Au (∥ b)", "relative_intensity": 0, "raman_active": false, "kinetic_energy": "O 98%", "motion": "turns CO₃ groups"}, {"frequency_cm-1": -20, "symmetry": "Bg", "relative_intensity": null, "raman_active": true, "kinetic_energy": "O 86%", "motion": "turns CO₃ groups"}, {"frequency_cm-1": 124, "symmetry": "Au (∥ b)", "relative_intensity": 3, "raman_active": false, "kinetic_energy": "Na 64%, O 34%"}, {"frequency_cm-1": 126, "symmetry": "Bg", "relative_intensity": null, "raman_active": true, "kinetic_energy": "Na 77%, O 23%"}, {"frequency_cm-1": 133, "symmetry": "Bu (⊥ b)", "relative_intensity": 5, "raman_active": false, "kinetic_energy": "Na 82%, O 15%"}, {"frequency_cm-1": 134, "symmetry": "Ag", "relative_intensity": null, "raman_active": true, "kinetic_energy": "Na 92%"}, {"frequency_cm-1": 138, "symmetry": "Au (∥ b)", "relative_intensity": 5, "raman_active": false, "kinetic_energy": "O 58%, Na 40%"}, {"frequency_cm-1": 146, "symmetry": "Bg", "relative_intensity": null, "raman_active": true, "kinetic_energy": "O 83%, C 17%", "motion": "shifts CO₃ groups"}, {"frequency_cm-1": 149, "symmetry": "Ag", "relative_intensity": null, "raman_active": true, "kinetic_energy": "Na 47%, O 42%"}, {"frequency_cm-1": 166, "symmetry": "Bu (⊥ b)", "relative_intensity": 6, "raman_active": false, "kinetic_energy": "Na 80%, O 17%"}, {"frequency_cm-1": 176, "symmetry": "Bu (⊥ b)", "relative_intensity": 2, "raman_active": false, "kinetic_energy": "Na 54%, O 45%"}, {"frequency_cm-1": 178, "symmetry": "Ag", "relative_intensity": null, "raman_active": true, "kinetic_energy": "Na 52%, O 40%"}, {"frequency_cm-1": 191, "symmetry": "Bg", "relative_intensity": null, "raman_active": true, "kinetic_energy": "O 89%", "motion": "turns CO₃ groups"}, {"frequency_cm-1": 214, "symmetry": "Ag", "relative_intensity": null, "raman_active": true, "kinetic_energy": "O 95%", "motion": "turns CO₃ groups"}, {"frequency_cm-1": 222, "symmetry": "Bu (⊥ b)", "relative_intensity": 4, "raman_active": false, "kinetic_energy": "O 52%, Na 45%"}, {"frequency_cm-1": 234, "symmetry": "Ag", "relative_intensity": null, "raman_active": true, "kinetic_energy": "O 75%, C 20%", "motion": "shifts CO₃ groups"}, {"frequency_cm-1": 238, "symmetry": "Au (∥ b)", "relative_intensity": 1, "raman_active": false, "kinetic_energy": "Na 68%, O 31%"}, {"frequency_cm-1": 242, "symmetry": "Bu (⊥ b)", "relative_intensity": 7, "raman_active": false, "kinetic_energy": "Na 84%"}, {"frequency_cm-1": 258, "symmetry": "Bu (⊥ b)", "relative_intensity": 7, "raman_active": false, "kinetic_energy": "Na 68%, O 28%"}, {"frequency_cm-1": 264, "symmetry": "Au (∥ b)", "relative_intensity": 8, "raman_active": false, "kinetic_energy": "Na 82%, O 16%"}, {"frequency_cm-1": 296, "symmetry": "Bu (⊥ b)", "relative_intensity": 0, "raman_active": false, "kinetic_energy": "Na 98%"}, {"frequency_cm-1": 690, "symmetry": "Au (∥ b)", "relative_intensity": 0, "raman_active": false, "kinetic_energy": "O 90%", "motion": "bends CO₃ groups"}, {"frequency_cm-1": 692, "symmetry": "Bg", "relative_intensity": null, "raman_active": true, "kinetic_energy": "O 91%", "motion": "bends CO₃ groups"}, {"frequency_cm-1": 699, "symmetry": "Bu (⊥ b)", "relative_intensity": 0, "raman_active": false, "kinetic_energy": "O 91%", "motion": "bends CO₃ groups"}, {"frequency_cm-1": 700, "symmetry": "Ag", "relative_intensity": null, "raman_active": true, "kinetic_energy": "O 92%", "motion": "bends CO₃ groups"}, {"frequency_cm-1": 866, "symmetry": "Bu (⊥ b)", "relative_intensity": 4, "raman_active": false, "kinetic_energy": "C 81%, O 19%", "motion": "bends CO₃ groups"}, {"frequency_cm-1": 874, "symmetry": "Ag", "relative_intensity": null, "raman_active": true, "kinetic_energy": "C 79%, O 21%", "motion": "bends CO₃ groups"}, {"frequency_cm-1": 1099, "symmetry": "Ag", "relative_intensity": null, "raman_active": true, "kinetic_energy": "O 100%", "motion": "stretches C–O symmetrically"}, {"frequency_cm-1": 1099, "symmetry": "Bu (⊥ b)", "relative_intensity": 0, "raman_active": false, "kinetic_energy": "O 100%", "motion": "stretches C–O symmetrically"}, {"frequency_cm-1": 1434, "symmetry": "Bg", "relative_intensity": null, "raman_active": true, "kinetic_energy": "C 73%, O 27%", "motion": "stretches C–O antisymmetrically"}, {"frequency_cm-1": 1442, "symmetry": "Au (∥ b)", "relative_intensity": 97, "raman_active": false, "kinetic_energy": "C 72%, O 28%", "motion": "stretches C–O antisymmetrically"}, {"frequency_cm-1": 1446, "symmetry": "Bu (⊥ b)", "relative_intensity": 100, "raman_active": false, "kinetic_energy": "C 73%, O 27%", "motion": "stretches C–O antisymmetrically"}, {"frequency_cm-1": 1457, "symmetry": "Ag", "relative_intensity": null, "raman_active": true, "kinetic_energy": "C 73%, O 27%", "motion": "stretches C–O antisymmetrically"}]}}, "ground_state": {"method": "r²SCAN", "program": "dft", "energy_above_hull_meV_per_atom": 0, "magnetic_order": "none"}, "notes_on_the_results": {"notes": ["The second strongest line, at 1442 cm⁻¹, is 97% as strong as the strongest, so a small error could make them change places. No line or strength counts as a value, since the structure is unstable.", "The Born charges, as means over directions and each element's atoms, are 1.09 for Na, 1.98 for C and −1.39 for O. A line's dipole needn't follow from the mean Born charges, since their principal values run from 0.23 to 2.89 for C and from −2.32 to −0.78 for O.", "An imaginary frequency means that in r²SCAN the crystal would distort along that vibration. Moving the atoms along the vibration at 56i cm⁻¹ would lower the space group to C2."]}, "run_times": {"this_property": ["r²SCAN DFPT Γ-point phonons, permittivity and Born charges with their ground state (12 atoms, 72 k-points, further k-points of its own for the field's response): 18 s on 16 vCPUs (AMD EPYC)."]}}